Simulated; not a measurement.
{"formula": "Cs2Ce2O5", "space_group": "C2/m", "property": "spin–orbit splittings at the band edges", "method": {"name": "r²SCAN with spin–orbit coupling", "program": "dft", "known_error": "In our tests on 11 semiconductors with no atom heavier than tellurium, r²SCAN's split-off energies were typically 5% under the measured ones (in Carrier and Wei, arXiv:cond-mat/0403409), while its gaps are usually too narrow, and its spin splittings have had only one test against measurement (Sakano et al., arXiv:1205.3005)."}, "notes": ["The bands, and so the gap, were made self-consistent with spin–orbit coupling, with no atom moved.", "The crystal has an inversion, which with time reversal keeps every level twofold, so no band's spins are split.", "Coordinates of k are in the reciprocal axes of the conventional cell.", "The remaining notes are on the crystal's structure and ground state.", "The gap in r²SCAN is typically 20 to 30% too narrow, by our tests."], "values": {"r²SCAN_gap_without_the_coupling_eV": 2.3, "r²SCAN_gap_with_the_coupling_eV": 2.13, "valence_top_at": "zone-boundary point k = (0, 0, 0.5)", "conduction_bottom_at": "Γ", "valence_spin_splitting_meV": 0, "valence_spin_splitting_coefficient_α_eV_Å": 0, "conduction_spin_splitting_meV": 0, "conduction_spin_splitting_coefficient_α_eV_Å": 0}, "structure": {"cell": {"a": 13.27, "b": 4.355, "c": 7.466, "beta": 100.33}, "sites": [["Cs", "4i", 0.3902, 0, 0.6424], ["Ce", "4i", 0.1442, 0, 0.8971], ["O", "2a", 0, 0, 0], ["O", "4i", 0.1347, 0, 0.6301], ["O", "4i", 0.3174, 0, 0.0233]], "relaxed_in": "r²SCAN", "starting_structure": "a calculated one from the Alexandria database"}, "ground_state": {"method": "r²SCAN", "program": "dft", "energy_above_hull_meV_per_atom": 97, "magnetic_order": "none"}, "notes_on_the_results": {"notes": ["Without the coupling, the conduction edge at the zone-boundary point k = (0, 0, 0.5) has three levels within 107 meV. With it, the second pair of levels there lies 116 meV higher than the first, and the third 179 meV higher. The closest fit to one threefold level has a split-off energy of 127 meV. That doesn't count as a value, since they may be unrelated f levels of Ce.", "Without the coupling, the valence edge isn't a threefold level that lies clear of the other bands, so it gets no split-off energy."]}, "run_times": {"this_property": ["r²SCAN+SOC single point with band energies (9 atoms, 48 k-points, with a search for the band edges over many further k-points): 19 s on 16 vCPUs (Intel Xeon)."]}}